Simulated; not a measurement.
{"subject": "Diffusion of one Zn adatom on Si(111), with one H on each top Si atom", "series": ["Adatoms on Si(111), with one H on each top Si atom, in which the adatom changes"], "substrate": "The cell has H₁₈Si₅₄ and one adatom, in 11.53 × 11.53 Å at 120°, and is 25.5 Å high. The slab was cut from the bulk crystal, with 3 bilayers and an H-capped back. The lowest bilayer and its H are held. Its lattice constants are r²SCAN+rVV10's. The clean slab was relaxed in each semilocal method, also from one random shake, which found nothing lower by over 0.02 eV.", "method": {"r²SCAN+rVV10": "Plane-wave PAW in the DFT code, with a cutoff of 510 eV (the middle of a smooth one), 2 × 2 k-points centred on Γ, Gaussian smearing of 0.01 eV extrapolated to zero, and a dipole correction. Spin is collinear, with a free moment. Each site and saddle is converged to 0.03 eV/Å on DFT's own forces, and each saddle's DFT curvature along its path is negative or nearly zero, unless a doubt says otherwise. Forces had an SCF tolerance of 1e-6 eV an atom, which is looser than the default. Each energy had the default, and the program's search for lower electronic states.", "rev-vdW-DF2": "Converged in the same way in the same cell, with a cutoff of 510 eV. Its points began at r²SCAN+rVV10's, and it had no search of its own for other sites or paths.", "PBEsol": "Converged in the same way in the same cell, with a cutoff of 510 eV. Its points began at r²SCAN+rVV10's, and it had no search of its own for other sites or paths.", "HSE06+D3(BJ)": "Single points on r²SCAN+rVV10's structures, at 510 eV, with the search for lower electronic states. D3 has its published weights, under which its coefficients can jump along a path, so the barriers are HSE06's without it. Only each route's highest saddle was repeated.", "search": "The learned potential PET-MAD-S v1.6.0, corrected to this case's 19 r²SCAN+rVV10 points, proposed the structures. From 8 unlike places it found 2 sites and traced 1 path between sites. Exchange with the surface's atoms isn't covered. Every energy here is DFT's, but which sites a saddle joins, and the stability of each point in other directions, rest on that corrected potential. Two uncorrected potentials also relaxed starts on and between the surface's caps. DFT tried 2 proposals of theirs, which gave no site under the lowest until then. Routes that stop at a minimum beneath the surface weren't sought.", "left_out": "The energies have no zero-point or thermal part, and no spin–orbit coupling. The cell is neutral, and the surface has no defects but those named."}, "known_errors": ["Against 87 measured barriers on flat faces, mostly of metals, r²SCAN+rVV10's median error is 26% (0.08 eV), more often too high than too low, which misses our mark of 20%. Between cases that share an adatom or a substrate and differ by over 0.1 eV, it has the right order in 169 of 186 pairs, with a mean error of 47% of the mean difference. The measurements have errors too, and those of different laboratories sometimes differ severalfold. Only 9 of them aren't on metals (Ge(001), Si(001), TiO2(110), graphene), and there the median error is 31% (0.09 eV), or 26% in PBEsol.", "Against 26 measured adsorption energies of metal atoms, nearly all on metals, r²SCAN+rVV10's median error is 26% (0.53 eV; always guessing the measured median gives 15%), and it binds too strongly in 21. That misses our mark of 10%.", "A harder search from other starts, begun on another potential, was made for 19 random cases of this sort (4 slower ones, on the less symmetric faces above all, had not ended, and may do worse). It changed 1 of 18 barriers by over 0.03 eV (+0.12 eV), and 3 more had a value in only one of the searches. Rearranged structures are only met by chance, and it met one over 0.1 eV below the usual search's lowest in 4 of those cases. In one its lowest site was 0.1 eV (3%) lower.", "Thicker or wider slabs of this sort weren't tried with an adatom."], "meanings": "An adsorption energy is from the clean slab and the free atom, and is negative where the atom binds. A barrier for hopping is the highest saddle on the lowest route that was found from the adatom's lowest site to a copy of it, less that site's energy. A structure counts as rearranged, and not as a site, if an atom of the slab has left its place, or if the adatom lies over 2 Å below where it would touch the slab from above (by covalent radii). Hydrogen isn't counted in that height, and at a site the hydrogens may have turned, and one may have left its atom, by up to 4.2 Å.", "doubts": ["Some of these results are doubtful; see the notes after them."], "energies_eV": {"barrier for hopping, in the easiest direction": {"r²SCAN+rVV10": 0.013, "rev-vdW-DF2": 0.006, "PBEsol": 0.021}, "adsorption energy at the search's lowest site, which is only metastable": {"r²SCAN+rVV10": -0.1, "rev-vdW-DF2": -0.105, "PBEsol": -0.082, "HSE06+D3(BJ)": -0.253}, "adsorption energy in a structure with a surface bond to H opened": {"r²SCAN+rVV10": -0.537, "rev-vdW-DF2": -0.178, "PBEsol": -0.433}}, "not_found": ["HSE06 has no barrier for hopping in the easiest direction, as it puts the saddle's structure 0.003 eV below the site's."], "agreement_between_methods": ["The barrier for hopping spans 0.015 eV among these 3 methods, or 113% of their mean size.", "The adsorption energy spans 0.171 eV among these 4 methods, or 127% of their mean size.", "The adsorption energy in a structure with a surface bond to H opened spans 0.359 eV among these 3 methods, or 94% of their mean size.", "They agree on the sign of each energy that more than one of them gives."], "rates_per_second": {"about": "At 25, 100, 250 and 400 °C, for crossing one copy of that saddle from the site that its barrier counts from, by transition-state theory with no tunnelling or recrossing. The prefactors haven't been checked against measurements, and an error of 0.1 eV in a barrier changes a rate 49-fold at 25 °C and 5.6-fold at 400 °C.", "hopping, in the easiest direction": {"prefactor": "6.2e12, 7.8e12, 1.1e13, 1.4e13 (assumed to be kT/h, so these rates may be tenfold off or more)", "note": "The barrier is under 3 kT from 25 °C in r²SCAN+rVV10, rev-vdW-DF2 and PBEsol. The motion is then no longer by separate hops, and the rate is only a scale.", "r²SCAN+rVV10": "3.7e12, 5.2e12, 8.2e12, 1.1e13", "rev-vdW-DF2": "4.9e12, 6.5e12, 9.5e12, 1.3e13", "PBEsol": "2.7e12, 4.0e12, 6.8e12, 9.8e12", "fastest_over_slowest": "1.8, 1.6, 1.4, 1.3"}}, "routes_in_r²SCAN+rVV10": {"barrier for hopping, in the easiest direction": "Routes of this height span the whole plane. On the corrected potential one of them has 2 moves, of 2.2 and 2.2 Å, and advances by (3.8, 0.0) Å."}, "sites_and_saddles_in_r²SCAN+rVV10": {"lowest site": {"nearest_neighbours_A": "1 H at 3.01, 1 H at 3.02, 1 H at 3.03", "height_over_the_clean_slab's_outermost_atom_A": 2.03, "most_displaced_atom_of_the_slab": "H, by 0.02 Å", "adatom's_Bader_charge_e": 0.03, "adatom's_Hirshfeld_moment_muB": 0.0, "highest_filled_and_lowest_empty_level_at_the_sampled_k_points_from_the_vacuum_eV": {"r²SCAN+rVV10": [-5.0, -3.71], "HSE06+D3(BJ)": [-5.21, -3.5]}, "atoms_around_the_adatom_A": "Zn 0.00 0.00 0.00; H 1.92 -1.12 -2.03; H -0.02 2.24 -2.03; H -1.96 -1.12 -2.03; Si 1.91 -1.11 -3.52; Si -0.02 2.22 -3.52; Si -1.95 -1.11 -3.52"}, "saddle of the hop": {"energy_over_the_lowest_site_eV": 0.013, "nearest_neighbours_A": "1 H at 2.88, 1 H at 3.05, 1 H at 4.00", "height_over_the_clean_slab's_outermost_atom_A": 2.24, "most_displaced_atom_of_the_slab": "H, by 0.02 Å", "adatom's_Bader_charge_e": 0.02, "adatom's_Hirshfeld_moment_muB": 0.0, "highest_filled_and_lowest_empty_level_at_the_sampled_k_points_from_the_vacuum_eV": {"r²SCAN+rVV10": [-4.98, -3.7], "HSE06+D3(BJ)": [-5.21, -3.49]}, "adatom's_rough_share_of_the_motion_along_the_path": 1.0, "atoms_around_the_adatom_A": "Zn 0.00 0.00 0.00; H 0.92 1.56 -2.25; H -1.02 -1.80 -2.24; H -2.93 1.54 -2.24; H 2.83 -1.78 -2.23; Si 0.91 1.55 -3.74"}, "other site 1": {"energy_over_the_lowest_site_eV": 0.008, "nearest_neighbours_A": "1 H at 3.11, 1 H at 3.14, 1 H at 3.15", "height_over_the_clean_slab's_outermost_atom_A": 2.2, "most_displaced_atom_of_the_slab": "H, by 0.01 Å", "adatom's_Bader_charge_e": 0.02, "adatom's_Hirshfeld_moment_muB": 0.0, "highest_filled_and_lowest_empty_level_at_the_sampled_k_points_from_the_vacuum_eV": {"r²SCAN+rVV10": [-4.98, -3.69]}, "atoms_around_the_adatom_A": "Zn 0.00 0.00 0.00; H 1.89 1.11 -2.20; H -0.04 -2.24 -2.20; H -1.97 1.11 -2.20; Si 1.89 1.10 -3.69; Si -0.04 -2.23 -3.69; Si -1.97 1.10 -3.69"}, "structure with a surface bond to H opened": {"found": "Apart from the search, by a relaxation that began with the atom inside such a bond. Here one Si–H bond has gone from 1.50 to 3.86 Å, with that H 1.52 Å from the adatom. Any other method relaxed this structure.", "nearest_neighbours_A": "1 H at 1.52, 1 Si at 2.33", "height_over_the_clean_slab's_outermost_atom_A": 0.89, "most_displaced_atom_of_the_slab": "H, by 2.41 Å, with its neighbours 1 Zn at 1.52 Å", "adatom's_Hirshfeld_moment_muB": 0.0, "atoms_around_the_adatom_A": "Zn 0.00 0.00 0.00; H -0.01 -0.01 1.52; Si 0.01 0.01 -2.33; Si 0.01 -2.19 -3.15; Si -1.90 1.12 -3.15; Si 1.92 1.12 -3.15; H -1.90 -3.30 -0.89; H 1.92 -3.30 -0.89; H -3.82 0.01 -0.89; H 3.83 0.01 -0.89; H -1.91 3.33 -0.89; H 1.92 3.33 -0.89"}}, "clean_surface": {"band_edges_on_a_Γ_centred_3x3_mesh_from_the_vacuum_eV": {"r²SCAN+rVV10": [-4.92, -3.63], "HSE06+D3(BJ)": [-5.15, -3.44]}, "the_same_at_the_k_points_of_the_adatom's_runs,_which_can_miss_the_edges": {"r²SCAN+rVV10": [-4.92, -3.63], "HSE06+D3(BJ)": [-5.15, -3.44]}}, "free_atom": {"moment_muB": {"r²SCAN+rVV10": 0.0, "rev-vdW-DF2": 0.0, "PBEsol": 0.0, "HSE06+D3(BJ)": 0.0}}, "notes_on_the_results": {"doubts": ["The search's lowest site opens no bond of the surface's caps. A separate start, with the atom inside one of the surface's bonds to H, ended with one Si–H bond open, 0.44 eV lower in r²SCAN+rVV10. So any barriers are those of a metastable adatom, and the barrier to that reaction wasn't calculated."]}, "run_times": ["r²SCAN+rVV10 relaxation of a clean slab (72 atoms): 49 s on 16 vCPUs (AMD EPYC).", "search for sites and paths on the learned potential PET-MAD-S v1.6.0 (73 atoms): 45 s on 8 vCPUs (AMD EPYC).", "r²SCAN+rVV10 single points that steer the search in the DFT code, 6 runs (73 atoms): 31 to 148 s each on 16 vCPUs (AMD EPYC, Intel Xeon, Intel Xeon 6975P-C).", "search for sites and paths on the learned potential PET-MAD-S v1.6.0, corrected to the DFT points so far, 3 runs (73 atoms): 128 to 184 s each on 8 vCPUs (AMD EPYC).", "r²SCAN+rVV10 points that settle a minimum, and its search for lower states, in the DFT code, 5 runs (73 atoms): 83 to 375 s each on 16 vCPUs (AMD EPYC, AMD EPYC 9755, Intel Xeon).", "r²SCAN+rVV10 points that settle a saddle, and its search for lower states, in the DFT code (73 atoms): 224 s on 16 vCPUs (Intel Xeon 6975P-C).", "search for sites between the caps, on the learned potential PET-MAD-S v1.6.0 (73 atoms): 50 s on 16 vCPUs (AMD EPYC).", "search for sites between the caps, on the learned potential PET-OMat-S v1.0.0 (73 atoms): 49 s on 16 vCPUs (AMD EPYC).", "r²SCAN+rVV10 single point of a clean slab, with the search for lower states, in the DFT code (72 atoms): 60 s on 16 vCPUs (AMD EPYC).", "r²SCAN+rVV10 states of a free atom in the DFT code (1 atoms): 29 s on 8 vCPUs (AMD EPYC).", "r²SCAN+rVV10 single point of a clean slab, for its band edges, in the DFT code (72 atoms): 6 s on one H200.", "r²SCAN+rVV10 points that settle a minimum, and its search for lower states, in the DFT code (73 atoms): 30 s on one H100.", "rev-vdW-DF2 relaxation of a clean slab, 2 runs (72 atoms): 23 to 64 s each on 16 vCPUs (AMD EPYC).", "rev-vdW-DF2 points that settle a minimum, and its search for lower states, in the DFT code (73 atoms): 27 s on one H100.", "PBEsol relaxation of a clean slab, 2 runs (72 atoms): 12 to 44 s each on 16 vCPUs (AMD EPYC).", "PBEsol points that settle a minimum, and its search for lower states, in the DFT code (73 atoms): 20 s on one H100.", "r²SCAN+rVV10 single points for the adatom's vibrations in the DFT code, 2 runs (73 atoms): 74 to 109 s each on 16 vCPUs (Intel Xeon).", "rev-vdW-DF2 single point of a clean slab, with the search for lower states, in the DFT code (72 atoms): 39 s on 16 vCPUs (AMD EPYC).", "rev-vdW-DF2 states of a free atom in the DFT code (1 atoms): 20 s on 8 vCPUs (AMD EPYC).", "rev-vdW-DF2 points that settle a saddle, and its search for lower states, in the DFT code (73 atoms): 95 s on 16 vCPUs (AMD EPYC).", "rev-vdW-DF2 points that settle a minimum, and its search for lower states, in the DFT code, 2 runs (73 atoms): 81 to 262 s each on 16 vCPUs (AMD EPYC, Intel Xeon).", "PBEsol single point of a clean slab, with the search for lower states, in the DFT code (72 atoms): 54 s on 16 vCPUs (AMD EPYC).", "PBEsol states of a free atom in the DFT code (1 atoms): 13 s on 8 vCPUs (AMD EPYC).", "PBEsol points that settle a saddle, and its search for lower states, in the DFT code (73 atoms): 397 s on 16 vCPUs (Intel Xeon).", "PBEsol points that settle a minimum, and its search for lower states, in the DFT code, 2 runs (73 atoms): 76 to 161 s each on 16 vCPUs (AMD EPYC, Intel Xeon).", "HSE06+D3(BJ) single point of a clean slab, with the search for lower states, in the DFT code (72 atoms): 23 s on one H100.", "HSE06+D3(BJ) states of a free atom in the DFT code (1 atoms): 50 s on 8 vCPUs (AMD EPYC).", "HSE06+D3(BJ) single point of a clean slab, for its band edges, in the DFT code (72 atoms): 10 s on one H100.", "HSE06+D3(BJ) single points, with the search for lower states, in the DFT code (73 atoms): 33 s on one H100."]}